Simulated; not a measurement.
{"material": "amorphous Si₃₈Ge₂₂Te₄₀", "family": "selector and phase-change alloys", "design": {"base": "Te", "second": "Si", "second_percent": 38, "third": "Ge", "third_percent": 22, "fourth": null, "fourth_percent": 0}, "nominal_atomic_percent": {"Ge": 22.0, "Si": 38.0, "Te": 40.0}, "method": "One cell of this glass, which learned potentials quenched from the melt and DFT then relaxed. One cell's values scatter about the glass's. The melts were cooled under a load, which was chosen to bring six trial glasses near their measured densities. So fast a quench leaves more disorder than a real glass has, and the composition may really crystallise or unmix. VASP then calculated the cells in r²SCAN+rVV10 at one k-point, without spin. A cell counts as relaxed if no force is over 0.15 eV/Å. A learned potential proposes how the ions follow a strain or a field, and directions in which it slides are pinned. That can leave one cell's modulus a fifth too high. The moduli are Voigt's averages, an upper bound. Neighbours are counted within 0.4 Å of the sum of their covalent radii but not across four-membered rings, and their means are over the atoms. The mean bond length averages each kind of bond's median. The formation energy is from the elements' crystals and molecules, whose runs had their own cutoff and k-meshes, with no correction. The electrons' responses are plain r²SCAN's. The spectrum is of independent electrons on a finer mesh, with the empty bands raised by HSE06's shift. Tauc's line is fitted where α is 100,000 to 400,000 per cm. The index is at 1550 nm, from that spectrum alone. The index leaves out the defects' absorption, below the Tauc gap or under 0.25 eV in r²SCAN. A nearly gapless cell's index can be a fifth from the others'.", "check_against_measurements": {"summary": "Against measurements on chalcogenide films and glasses, this method's mean error, and its root-mean-square error in a change, were: density 3% low and 4% (32 cases, and 1 with no value); Young's modulus 14% low and 20% (32 cases); index 7% high and 11% (18 cases); dielectric constant κ 4% high and 24% (8 cases, and 2 with no value); Tauc gap 22% low and 29% (27 cases). Over amorphous materials of all sorts, they were 1% high and 2% for 50 bond lengths, and 1% high and 13% for 53 coordination numbers. Between like materials the Tauc gap did no better than predicting no change. There were too few cases to judge dielectric constant κ. No formation energy or thermal conductivity was compared.", "properties": {"density": {"bar": "met", "least_change_taken_as_resolved": "10%"}, "Young's modulus": {"bar": "missed, with an error in a change of 20%, against a bar of 13% and 44% for predicting no change", "least_change_taken_as_resolved": "22%"}, "refractive index": {"bar": "missed, with an error in a change of 11%, against a bar of 3.5% and 22% for predicting no change", "least_change_taken_as_resolved": "13%"}, "mean bond length": {"bar": "missed, with an error in a change of 2.7% among films, against a bar of 2% and 22% for predicting no change", "least_change_taken_as_resolved": "4%"}, "mean coordination number": {"bar": "missed, with an error in a change of 13% (15% among films), against a bar of 10% and 69% for predicting no change", "least_change_taken_as_resolved": "17%"}}, "failed": {"Tauc gap, between like materials": "an error in a change of 29%, against a bar of 9% and 24% for predicting no change"}}, "atoms_in_the_cell": {"Ge": 22, "Si": 38, "Te": 40}, "density_g_per_cm3": 4.378, "youngs_modulus_gpa": 34.262, "mean_coordination": 3.18, "mean_bond_length_angstrom": 2.513, "formation_energy_ev_per_atom": 0.101, "static_dielectric_constant": 14.256, "refractive_index": 3.69, "tauc_gap_ev": 0.905, "bulk_modulus_gpa": 25.3, "shear_modulus_gpa": 13.444, "electronic_dielectric_constant": 11.2, "hse06_gap_between_levels_at_gamma_ev": 0.789, "failures": [], "structure_from_the_learned_potential": {"cubic_cell_side_angstrom": 14.346, "positions_angstrom": {"Ge": [[6.791, 5.757, 7.317], [0.595, 13.393, 11.984], [9.331, 4.063, 5.593], [12.99, 5.191, 7.042], [7.617, 0.964, 7.666], [5.228, 4.561, 1.874], [4.556, 13.8, 11.379], [9.046, 10.326, 0.614], [11.618, 3.275, 5.958], [4.423, 2.14, 5.454], [5.166, 1.824, 7.968], [2.921, 13.448, 0.93], [7.799, 14.206, 13.87], [11.557, 8.954, 2.973], [1.034, 8.595, 1.857], [1.855, 7.96, 4.124], [0.279, 7.548, 11.104], [4.665, 8.343, 11.509], [0.221, 1.657, 5.28], [11.497, 12.716, 13.638], [3.437, 10.056, 10.119], [7.871, 2.404, 14.212]], "Si": [[9.491, 12.783, 0.557], [0.292, 9.392, 7.776], [3.004, 9.334, 0.637], [12.441, 6.708, 0.045], [7.035, 13.725, 11.603], [5.843, 10.297, 12.377], [11.521, 13.685, 8.121], [10.982, 12.091, 11.408], [13.942, 9.706, 11.913], [13.045, 0.064, 13.078], [13.55, 10.205, 2.237], [0.191, 9.139, 5.439], [13.358, 11.814, 0.513], [4.301, 4.038, 13.029], [0.26, 12.588, 9.78], [0.368, 6.617, 0.621], [4.72, 10.496, 8.134], [7.218, 11.476, 10.888], [10.233, 1.721, 2.679], [5.691, 4.192, 11.102], [12.715, 6.23, 10.562], [6.6, 10.657, 0.288], [8.372, 2.806, 3.761], [5.018, 9.691, 1.748], [6.212, 6.492, 11.147], [4.891, 5.982, 14.239], [1.664, 11.008, 8.748], [8.214, 0.723, 10.1], [12.862, 11.119, 10.402], [10.491, 14.135, 10.259], [0.602, 11.357, 13.225], [1.933, 5.493, 4.112], [3.941, 11.537, 11.925], [3.456, 7.649, 13.447], [1.505, 6.525, 12.897], [2.746, 11.383, 13.935], [4.094, 8.833, 4.546], [12.447, 9.81, 8.545]], "Te": [[4.672, 2.331, 0.526], [11.592, 5.186, 12.586], [2.526, 0.911, 4.114], [7.826, 4.658, 2.134], [13.975, 14.324, 8.064], [8.057, 3.022, 11.453], [11.26, 7.587, 8.976], [4.481, 4.223, 8.888], [9.307, 10.144, 3.331], [7.236, 6.657, 13.484], [4.43, 4.76, 4.499], [10.009, 13.549, 2.94], [12.079, 9.064, 13.533], [7.77, 7.216, 9.38], [5.867, 7.738, 3.092], [6.492, 1.127, 4.087], [2.648, 0.52, 12.966], [4.368, 11.197, 3.708], [14.138, 14.258, 1.124], [11.887, 1.609, 11.391], [8.872, 6.561, 5.492], [8.428, 3.53, 7.959], [1.083, 4.157, 6.153], [14.333, 11.405, 4.322], [12.322, 7.936, 5.243], [10.593, 0.75, 6.262], [10.781, 6.688, 1.871], [3.336, 0.484, 9.317], [1.324, 7.28, 8.717], [5.853, 13.056, 0.893], [1.319, 4.563, 1.826], [6.957, 11.616, 8.349], [10.571, 2.415, 0.321], [13.337, 4.083, 9.412], [12.427, 2.894, 3.491], [11.04, 11.358, 7.094], [9.318, 10.233, 11.378], [3.082, 11.932, 6.863], [4.833, 8.258, 6.896], [1.904, 4.131, 12.21]]}}, "structure_relaxed_by_dft": {"cubic_cell_side_angstrom": 14.337, "positions_angstrom": {"Ge": [[6.832, 5.719, 7.25], [0.584, 13.426, 12.0], [9.369, 4.019, 5.629], [12.879, 5.206, 7.023], [7.519, 0.851, 7.63], [5.283, 4.575, 1.904], [4.509, 13.751, 11.357], [9.04, 10.29, 0.596], [11.618, 3.171, 6.058], [4.386, 2.192, 5.375], [5.074, 1.806, 7.93], [2.996, 13.305, 0.999], [7.739, 14.222, 13.8], [11.535, 8.998, 2.962], [1.038, 8.635, 1.849], [1.874, 7.978, 4.107], [0.318, 7.606, 11.121], [4.672, 8.283, 11.528], [0.15, 1.721, 5.253], [11.486, 12.689, 13.588], [3.446, 9.993, 10.099], [7.782, 2.431, 14.224]], "Si": [[9.432, 12.76, 0.462], [0.355, 9.419, 7.742], [3.045, 9.317, 0.662], [12.432, 6.739, 0.024], [6.977, 13.664, 11.566], [5.845, 10.253, 12.36], [11.49, 13.62, 8.091], [10.985, 12.059, 11.356], [13.919, 9.746, 11.924], [13.0, 0.094, 13.04], [13.542, 10.242, 2.232], [0.243, 9.184, 5.416], [13.351, 11.877, 0.541], [4.28, 3.999, 13.052], [0.286, 12.607, 9.787], [0.349, 6.663, 0.611], [4.771, 10.439, 8.147], [7.226, 11.422, 10.875], [10.218, 1.73, 2.634], [5.683, 4.126, 11.14], [12.738, 6.302, 10.58], [6.626, 10.632, 0.266], [8.378, 2.821, 3.765], [5.069, 9.688, 1.761], [6.228, 6.438, 11.174], [4.918, 5.94, 14.256], [1.697, 11.041, 8.747], [8.146, 0.656, 10.058], [12.878, 11.124, 10.353], [10.423, 14.079, 10.2], [0.592, 11.379, 13.238], [1.845, 5.513, 4.054], [3.95, 11.478, 11.901], [3.479, 7.613, 13.493], [1.521, 6.527, 12.902], [2.753, 11.326, 13.895], [4.117, 8.797, 4.558], [12.502, 9.82, 8.49]], "Te": [[4.53, 2.38, 0.673], [11.626, 5.164, 12.563], [2.47, 0.998, 4.022], [7.835, 4.793, 2.281], [13.95, 14.242, 7.983], [8.078, 2.965, 11.459], [11.258, 7.671, 9.017], [4.551, 4.245, 8.875], [9.233, 10.121, 3.34], [7.285, 6.616, 13.515], [4.354, 4.827, 4.439], [9.953, 13.543, 2.848], [12.018, 9.086, 13.51], [7.812, 7.062, 9.389], [5.922, 7.739, 3.121], [6.495, 1.143, 4.011], [2.676, 0.449, 13.058], [4.436, 11.193, 3.751], [14.019, 0.031, 1.109], [11.85, 1.583, 11.293], [9.014, 6.55, 5.633], [8.358, 3.418, 7.941], [1.025, 4.228, 6.132], [0.042, 11.451, 4.304], [12.384, 7.954, 5.215], [10.581, 0.671, 6.196], [10.811, 6.682, 1.894], [3.204, 0.728, 9.492], [1.367, 7.31, 8.707], [5.883, 13.013, 0.971], [1.244, 4.572, 1.768], [7.093, 11.346, 8.324], [10.501, 2.49, 0.287], [13.336, 4.161, 9.404], [12.385, 2.945, 3.521], [11.049, 11.313, 7.021], [9.319, 10.189, 11.419], [3.198, 12.028, 6.955], [4.794, 8.181, 6.913], [1.914, 4.155, 12.133]]}}, "run_times": ["melt and quench on a learned NEP in LAMMPS, and an anneal on PET-MAD-S 1.6, 6 runs (100 atoms): 1,336 to 1,446 s each on 4 vCPUs (AMD EPYC).", "r²SCAN+rVV10 relaxation in VASP, 6 runs (100 atoms): 298 to 887 s each on 16 vCPUs (AMD EPYC, Intel Xeon).", "r²SCAN response to a field in VASP, 3 runs (100 atoms): 2,886 to 3,622 s each on 16 vCPUs (AMD EPYC).", "r²SCAN+rVV10 force constants in VASP, 3 runs (100 atoms): 566 to 714 s each on 16 vCPUs (AMD EPYC).", "r²SCAN+rVV10 elastic constants in VASP, 6 runs (100 atoms): 885 to 3,074 s each on 16 vCPUs (AMD EPYC).", "HSE06 levels in VASP, 4 runs (100 atoms): 113 to 251 s each on 16 vCPUs (AMD EPYC, Intel Xeon).", "r²SCAN optical spectrum in VASP, 4 runs (100 atoms): 506 to 702 s each on 16 vCPUs (AMD EPYC).", "r²SCAN response to a field in VASP, with no result: 52 s on 16 vCPUs (Intel Xeon)."]}